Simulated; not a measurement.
{"formula": "CmSiS3", "space_group": "P2_1/c", "property": "refractive index and optical absorption", "method": {"name": "r²SCAN by independent particles, moved to HSE06's gap, without excitons, local fields, phonons or spin–orbit coupling", "program": "dft", "known_error": "We have no test on magnets, and in our tests on 54 other crystals with direct gaps over 1.2 eV, it missed the refractive index measured below the gap by 3% on average."}, "notes": ["In a magnet one shift for all transitions is crude, and those within an ion's own shell, which colour many such crystals, are missing. If p, d or f levels of Cm form a band edge, spin–orbit coupling mixes them, which can brighten a weak or forbidden transition, though not one that parity forbids. r²SCAN misplaces the f levels of Cm, so the transitions from or to them are unreliable.", "Spin–orbit coupling, which is left out, narrows the band gap by an estimated 0.19 eV, and may move the onsets by as much.", "The onsets share the error of HSE06's gap. We have no test on such magnets, and in our tests on four magnetic dioxides of actinides HSE06 missed the measured gap by 0.3 eV on average.", "The remaining notes are on the crystal's structure and ground state.", "Nearly all the compounds of Cm from which the hull is built are copies of like elements' compounds, so a missing competing phase is likelier than usual.", "The gap in r²SCAN is typically 20 to 30% too narrow, by our tests.", "With spin–orbit coupling a gap in r²SCAN is usually too narrow, so it needn't be nearer the real one than the gap without.", "r²SCAN can choose the wrong magnetic order, or give one to a crystal that really has none."], "caution": "The crystal's structure or ground state is in some doubt; see the notes after the results.", "values": {"refractive_index_at_long_wavelengths": 2.46, "electronic_permittivity": 6.07, "refractive_index_at_589_nm": 2.57, "refractive_index_at_589_nm_by_polarisation": {"at 47° from c": 2.56, "at 13° from a": 2.58, "along b": 2.58}, "birefringence_at_long_wavelengths": 0.016, "birefringence_at_589_nm": 0.018, "abbe_number": 17, "onset_of_direct_absorption_at_1_per_μm_eV": 3.46, "onset_above_band_gap_eV": 0.46, "onset_of_direct_absorption_at_10_per_μm_eV": 3.74, "direct_absorption_at_589_nm_per_μm": 0, "efficiency_of_an_ideal_solar_cell_0.5_μm_thick_by_direct_absorption_percent": 1.4}, "structure": {"cell": {"a": 6.568, "b": 7.37, "c": 10.994, "beta": 123.88}, "sites": [["Cm", "4e", 0.2124, 0.1262, 0.253], ["Si", "4e", 0.147, 0.6045, 0.0677], ["S", "4e", 0.0665, 0.1802, 0.9282], ["S", "4e", 0.2871, 0.6868, 0.9434], ["S", "4e", 0.4124, 0.0175, 0.7689]], "relaxed_in": "r²SCAN", "starting_structure": "a guess, made by putting other elements into another crystal's structure, with its cell estimated from like compounds, by learned potentials and a fit to DFT's volumes"}, "ground_state": {"method": "r²SCAN", "program": "dft", "energy_above_hull_meV_per_atom": 20, "magnetic_order": "ferromagnetic", "kind_of_order_is_decided_in_this_method": false}, "notes_on_the_results": {"notes": ["Every transition is moved up by 1.06 eV, which makes the least direct gap 3.23 eV, as in HSE06. The band gap in HSE06 is 3.00 eV, and without phonons nothing is absorbed between the two.", "The transition across r²SCAN's least direct gap, at Γ, is forbidden or nearly so: its Kane energy 2|p|²/m is under 0.01 eV. The first transition at that point whose mean Kane energy is 1 eV or more lies 1.49 eV higher.", "The polarisations' onsets lie close together: their spread, from where one reaches 1 per μm to where all do, is 0.05 eV.", "Up to 10 eV, the mean ε₂, smoothed by 0.1 eV, has peaks of 1.4 at 3.8 eV and 10 at 6.8 eV.", "Sunlight (AM1.5G) offers 1.9 mA/cm² above the band gap of 3.00 eV, of which a film 500 nm thick on a mirror, with no reflection at its front, absorbs 0.6 by direct transitions. With only the radiative loss of a perfect absorber with that gap, a film's efficiency would be 1.4%.", "The remaining notes are on the crystal's structure and ground state.", "The magnetic order is undecided, since the lowest states are too close to rank with confidence.", "The gap depends on the order: in r²SCAN and on the same k-points, another state, with opposed spins and no net moment, has a gap that is 0.12 eV wider."]}, "run_times": {"this_property": ["HSE06 single point with band energies (20 atoms, 24 k-points, bands at 5 k-points, spin-polarised): 6.9 min on 16 vCPUs (Intel Xeon).", "r²SCAN single point with independent-particle optics, 2 runs (20 atoms, 96 k-points, spin-polarised): 50 s (1 k-point for the optics, 82 empty bands) and 11 min (131 empty bands, k·p interpolation between the k-points) on 16 vCPUs (AMD EPYC).", "Together these used 5.0 vCPU-hours."]}}